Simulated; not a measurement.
{"formula": "LaBiO4", "space_group": "C2/c", "property": "point defect", "of": {"defect": "Bi on La's site"}, "method": {"name": "r²SCAN supercell at one k-point, searched from several starting structures in PBEsol, relaxed in VASP, given its energies by single points in our DFT code, corrected for its size, and set against HSE06's band edges", "program": "VASP 6.6.1 for the supercells' structures, with our DFT code for their energies, our DFT code for the band edges and the permittivity, and pydefect 0.10.1 for the correction", "known_error": "This sort of defect wasn't checked systematically, but donors' levels deeper than 0.1 eV were 0.4 eV from measured ones on average, and anion vacancies' 0.6 eV; formation energies were 0.5 eV off for Schottky and Frenkel pairs, nearly all in halides, and a like calculation of neutral oxygen vacancies was 0.8 eV off. All those tests but the oxygen vacancies' had VASP's energies for the supercells, and not our DFT code's. The cells weren't relaxed again in our DFT code, which would usually change the energies only slightly."}, "notes": ["Charges from +2 to 0 were calculated, in a supercell of 60 atoms whose images lie 10.5 Å apart. There, at one mean-value k-point, away from Γ, VASP relaxed eleven defect structures with PBEsol, and then, with r²SCAN, the best at each charge that the defect held. A relaxation stops, often at its first step in the second functional, once it is predicted to gain under 4 meV more in the first or 8 meV in the second, and that gain is counted. One that runs out of steps may have up to 50 meV left. The size correction (after Kumagai and Oba) uses a static permittivity of 14 to 22 by axis.", "Only the nearest neighbours are listed, so longer bonds may be left out. In such a compound of Bi, HSE06's gap may be too wide as well as too narrow, and the levels' depths err with it. The edges' error also passes into the formation energies of charged states, and of those with a shallow or localised carrier.", "The remaining notes are on the crystal's structure and ground state.", "The gap in r²SCAN is typically 20 to 30% too narrow, by our tests."], "caution": "Some of these results are doubtful; see the notes after them.", "values": {"host_band_gap_eV": 2.45, "stable_charges": null, "transition_levels": [{"charges": "+2/+1", "above_valence_band_eV": null, "below_conduction_band_eV": null}, {"charges": "+1/0", "above_valence_band_eV": null, "below_conduction_band_eV": null}], "formation_energy_with_fermi_level_at_valence_band_top_eV": {"+2": null, "+1": null, "0": 0.13}, "formation_energy_with_fermi_level_in_mid_gap_eV": 0.13, "growth_for_these_energies": {"chemical_potentials_from_elements_at_0_K_eV": {"Bi": -3.3, "La": -9.64}, "in_equilibrium_with": ["solid BiO₂ from the Materials Project", "solid La₃BiO₇ from Alexandria"]}, "unpaired_electrons": {"+2": 0, "+1": 1, "0": 0}}, "structure": {"cell": {"a": 7.433, "b": 11.575, "c": 5.333, "beta": 128.98}, "sites": [["La", "4e", 0, 0.139, 0.25], ["Bi", "4e", 0, 0.5952, 0.25], ["O", "8f", 0.159, 0.2882, 0.6624], ["O", "8f", 0.2306, 0.4706, 0.2215]], "relaxed_in": "r²SCAN", "starting_structure": "a calculated one from the Open Quantum Materials Database"}, "ground_state": {"method": "r²SCAN", "program": "our DFT code", "energy_above_hull_meV_per_atom": 18, "magnetic_order": "none"}, "notes_on_the_results": {"notes": ["Aligned by the mean electrostatic potential, HSE06's valence-band top lies 0.79 eV below r²SCAN's, and its conduction-band bottom 0.27 eV above r²SCAN's, whose gap is 1.40 eV with the supercell's settings. These values leave out spin–orbit coupling, which widens the ground state's gap by 0.03 eV. Unless it is said below, a deep level stays put while those edges move, so its depth changes by that edge's shift.", "The formation energies and levels are from single points in our DFT code with r²SCAN, at the same k-point, on the structures that VASP relaxed: the perfect cell's and the defect's at charges of +2, +1 and 0. The elements' energies are our DFT code's too, as the chemical potentials are. The structures, the spins, the orbitals that decide which states count and the relaxation that follows a capture are VASP's. So are r²SCAN's own gap and band edges above.", "At a charge of +2, it has 7 O at 2.16 to 2.91 Å, where La had 8 O at 2.42 to 2.73 Å (of which 1 O is now 2.93 Å away). At a charge of +1, with one unpaired electron and 70% of the atoms' spin on four O and one Bi, it has 8 O at 2.23 to 2.90 Å, where La had 8 O at 2.42 to 2.73 Å. At a charge of 0, it has 8 O at 2.29 to 2.89 Å, where La had 8 O at 2.42 to 2.73 Å.", "By these energies the crystal can't form from O₂ at 1000 K and 1 bar (−1.10 eV for O), so the growth that needs the least of that gas is taken, whether or not it is the best.", "The following capture's numbers are only for information, and aren't settled, since the energy of one of its two charges isn't. At a charge of +1 the defect can capture an electron from the conduction-band bottom, which frees 1.30 eV. The atoms then move, by 1.6 amu^½ Å in mass-weighted distance, and give 0.48 eV to phonons, so the emission peaks at 0.82 eV. Of that relaxation, 0.25 eV is the correction for the cell's size, mostly for the ions' polarisation beyond it. The motion and its forces are only those within the cell. By the forces that set off that motion, the phonons' mean energy is 53 meV, and so the Huang–Rhys factor is 9.1. That makes the band 0.38 eV wide at half its height in the cold, and 0.43 eV at 300 K. The two states' parabolas cross 0.35 eV up, which is the classical barrier to capture without light. Any error in HSE06's gap passes into these energies. Stiff modes rule the phonons' mean energy, so the Huang–Rhys factor is a lower bound. In our tests in GaN, this method's emission peaks were 0.15 to 0.9 eV too low.", "No run was made at a negative charge, since the search stops where PBEsol shows no level of the defect's own for more electrons, so such a state isn't ruled out.", "This method gives each carrier all of its band edge's move from r²SCAN to HSE06, or none of it, though a carrier may really take a part. Carriers that several atoms near the defect share are given none, which may leave the calculated state too low at a charge of +2 and +1. So the energy at a charge of +2 or +1 turns on that, and isn't settled. That leaves the list of stable charges and the levels (+2/+1) and (+1/0) unsettled.", "These numbers aren't settled, and are only for information. The charges that came out stable are +2, +1 and 0. With the Fermi level at the valence-band top, the formation energy came out at −2.06 eV at a charge of +2 and −1.02 eV at +1. Counted from the valence-band top, the runs put the level (+2/+1) at 1.03 eV and the level (+1/0) at 1.15 eV.", "The remaining notes are on the crystal's structure and ground state.", "The crystal lies 18 meV per atom above another structure of this formula, one from our own calculations in space group P2_1/c."]}, "run_times": {"this_property": ["Our DFT code, r²SCAN single point, 5 runs: from 10 s (12 atoms, 48 k-points) to 72 s (60 atoms, 1 k-point, charged cell) on 4 vCPUs, summing to 3.2 min.", "Our DFT code, HSE06 single point with band energies (12 atoms, 90 k-points, bands at 1 k-point): 98 s on 16 vCPUs (AMD EPYC).", "Our DFT code, r²SCAN single point with band energies (12 atoms, 128 k-points, bands at 4 k-points): 13 s on 4 vCPUs (AMD EPYC).", "Our DFT code, r²SCAN DFPT Γ-point phonons, permittivity and Born charges with their ground state (12 atoms, 90 k-points, further k-points of its own for the field's response): 91 s on 16 vCPUs (AMD EPYC).", "pydefect, finite-size charge corrections, 9 runs: 2 to 4 s each on 4 vCPUs (AMD EPYC), summing to 27 s.", "Its runs, timed or not, include those on the perfect crystal, and any on an element, but not those behind its hull of competing phases."]}}